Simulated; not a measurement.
{"series": "Responses to fields and strains: ZrO2 with n N on anion sites and n F on anion sites, in a cell of 32 formula units, stress-free", "what_changes": "the number n", "about": "These values are gathered from the members' own records, and the series may have further members that aren't given here. A pair of members is compared in the methods that have both. The methods disagree on it if two put it in opposite orders, each by more than any stated margin, and it's otherwise too close to tell if one is within that margin. Signs are counted likewise. A percentage is null where the mean size is within the margin. Agreement between methods doesn't show that they're right.", "quantities": [{"quantity": "the polar phase's mean static permittivity", "methods_and_checks": ["DFT, for one domain at 0 K, from structures that the learned potential PET-MAD proposed. Each functional has its own relaxations. Against measurements, the static permittivity of stress-free cells in r²SCAN+rVV10 had errors of −31 to +145% (8 values) in HfO2 and its alloys and −11 to +27% (6 values) in ZrO2 and its alloys."], "members": [{"member": "n = 0 (Zr32O64)", "r²SCAN+rVV10": 25.0, "r²SCAN": 25.8, "PBEsol": 26.4, "LDA": 24.5, "HSE06": 24.8}, {"member": "n = 1 (Zr32O62NF)", "r²SCAN+rVV10": 24.7, "r²SCAN": 25.5, "PBEsol": 26.1, "LDA": 24.3, "HSE06": 24.5}, {"member": "n = 2 (Zr32O60N2F2)", "r²SCAN+rVV10": 24.5, "r²SCAN": 25.2, "PBEsol": 25.8, "LDA": 24.0, "HSE06": 24.2}], "agreement": {"margin": 0.2, "all methods": {"on_each_member's_sign": {"agree": 3, "disagree": 0}, "on_each_pair's_order": {"agree": 1, "disagree": 0, "too_close_to_tell": 2}}, "r²SCAN against r²SCAN+rVV10": {"on_each_member's_sign": {"agree": 3, "disagree": 0}, "on_each_pair's_order": {"agree": 2, "disagree": 0, "too_close_to_tell": 1}, "mean_difference": 0.767, "mean_absolute_difference_as_percent_of_the_mean_size": 3.1, "mean_absolute_difference_in_changes_between_members_as_percent_of_their_mean_size": 20.0}, "PBEsol against r²SCAN+rVV10": {"on_each_member's_sign": {"agree": 3, "disagree": 0}, "on_each_pair's_order": {"agree": 2, "disagree": 0, "too_close_to_tell": 1}, "mean_difference": 1.37, "mean_absolute_difference_as_percent_of_the_mean_size": 5.5, "mean_absolute_difference_in_changes_between_members_as_percent_of_their_mean_size": 20.0}, "LDA against r²SCAN+rVV10": {"on_each_member's_sign": {"agree": 3, "disagree": 0}, "on_each_pair's_order": {"agree": 1, "disagree": 0, "too_close_to_tell": 2}, "mean_difference": -0.467, "mean_absolute_difference_as_percent_of_the_mean_size": 1.9, "mean_absolute_difference_in_changes_between_members_as_percent_of_their_mean_size": 20.0}, "HSE06 against r²SCAN+rVV10": {"on_each_member's_sign": {"agree": 3, "disagree": 0}, "on_each_pair's_order": {"agree": 2, "disagree": 0, "too_close_to_tell": 1}, "mean_difference": -0.233, "mean_absolute_difference_as_percent_of_the_mean_size": 0.9, "mean_absolute_difference_in_changes_between_members_as_percent_of_their_mean_size": 20.0}}}, {"quantity": "the polar phase's e33, in C/m²", "methods_and_checks": ["DFT, for one domain at 0 K, from structures that the learned potential PET-MAD proposed. Each functional has its own relaxations. Signs are for an axis along the polarisation, as counted from the fluorite structure. This quantity wasn't checked against measurements in HfO2 or ZrO2."], "members": [{"member": "n = 0 (Zr32O64)", "r²SCAN+rVV10": -1.66, "r²SCAN": -1.48, "PBEsol": -1.56, "LDA": -1.78, "HSE06": -1.41}, {"member": "n = 1 (Zr32O62NF)", "r²SCAN+rVV10": -1.5, "r²SCAN": -1.33, "PBEsol": -1.4, "LDA": -1.61, "HSE06": -1.27}, {"member": "n = 2 (Zr32O60N2F2)", "r²SCAN+rVV10": -1.34, "r²SCAN": -1.18, "PBEsol": -1.25, "LDA": -1.45, "HSE06": -1.13}], "agreement": {"margin": 0.015, "all methods": {"on_each_member's_sign": {"agree": 3, "disagree": 0}, "on_each_pair's_order": {"agree": 3, "disagree": 0}}, "r²SCAN against r²SCAN+rVV10": {"on_each_member's_sign": {"agree": 3, "disagree": 0}, "on_each_pair's_order": {"agree": 3, "disagree": 0}, "mean_difference": 0.17, "mean_absolute_difference_as_percent_of_the_mean_size": 11.3, "mean_absolute_difference_in_changes_between_members_as_percent_of_their_mean_size": 6.2}, "PBEsol against r²SCAN+rVV10": {"on_each_member's_sign": {"agree": 3, "disagree": 0}, "on_each_pair's_order": {"agree": 3, "disagree": 0}, "mean_difference": 0.0967, "mean_absolute_difference_as_percent_of_the_mean_size": 6.4, "mean_absolute_difference_in_changes_between_members_as_percent_of_their_mean_size": 3.1}, "LDA against r²SCAN+rVV10": {"on_each_member's_sign": {"agree": 3, "disagree": 0}, "on_each_pair's_order": {"agree": 3, "disagree": 0}, "mean_difference": -0.113, "mean_absolute_difference_as_percent_of_the_mean_size": 7.6, "mean_absolute_difference_in_changes_between_members_as_percent_of_their_mean_size": 3.1}, "HSE06 against r²SCAN+rVV10": {"on_each_member's_sign": {"agree": 3, "disagree": 0}, "on_each_pair's_order": {"agree": 3, "disagree": 0}, "mean_difference": 0.23, "mean_absolute_difference_as_percent_of_the_mean_size": 15.3, "mean_absolute_difference_in_changes_between_members_as_percent_of_their_mean_size": 12.5}}}, {"quantity": "the polar phase's d33 with its plane clamped, in pm/V", "methods_and_checks": ["DFT, for one domain at 0 K, from structures that the learned potential PET-MAD proposed. Each functional has its own relaxations. Signs are for an axis along the polarisation, as counted from the fluorite structure. This quantity wasn't checked against measurements in HfO2 or ZrO2."], "members": [{"member": "n = 0 (Zr32O64)", "r²SCAN+rVV10": -4.43, "r²SCAN": -3.9, "PBEsol": -4.29, "LDA": -4.76, "HSE06": -3.56}, {"member": "n = 1 (Zr32O62NF)", "r²SCAN+rVV10": -3.94, "r²SCAN": -3.46, "PBEsol": -3.8, "LDA": -4.23, "HSE06": -3.17}, {"member": "n = 2 (Zr32O60N2F2)", "r²SCAN+rVV10": -3.48, "r²SCAN": -3.06, "PBEsol": -3.35, "LDA": -3.74, "HSE06": -2.82}], "agreement": {"margin": 0.05, "all methods": {"on_each_member's_sign": {"agree": 3, "disagree": 0}, "on_each_pair's_order": {"agree": 3, "disagree": 0}}, "r²SCAN against r²SCAN+rVV10": {"on_each_member's_sign": {"agree": 3, "disagree": 0}, "on_each_pair's_order": {"agree": 3, "disagree": 0}, "mean_difference": 0.477, "mean_absolute_difference_as_percent_of_the_mean_size": 12.1, "mean_absolute_difference_in_changes_between_members_as_percent_of_their_mean_size": 11.6}, "PBEsol against r²SCAN+rVV10": {"on_each_member's_sign": {"agree": 3, "disagree": 0}, "on_each_pair's_order": {"agree": 3, "disagree": 0}, "mean_difference": 0.137, "mean_absolute_difference_as_percent_of_the_mean_size": 3.5, "mean_absolute_difference_in_changes_between_members_as_percent_of_their_mean_size": 1.1}, "LDA against r²SCAN+rVV10": {"on_each_member's_sign": {"agree": 3, "disagree": 0}, "on_each_pair's_order": {"agree": 3, "disagree": 0}, "mean_difference": -0.293, "mean_absolute_difference_as_percent_of_the_mean_size": 7.4, "mean_absolute_difference_in_changes_between_members_as_percent_of_their_mean_size": 7.4}, "HSE06 against r²SCAN+rVV10": {"on_each_member's_sign": {"agree": 3, "disagree": 0}, "on_each_pair's_order": {"agree": 3, "disagree": 0}, "mean_difference": 0.767, "mean_absolute_difference_as_percent_of_the_mean_size": 19.4, "mean_absolute_difference_in_changes_between_members_as_percent_of_their_mean_size": 22.1}}}, {"quantity": "the tetragonal phase's mean static permittivity", "methods_and_checks": ["DFT, for one domain at 0 K, from structures that the learned potential PET-MAD proposed. Each functional has its own relaxations. Against measurements, the static permittivity of stress-free cells in r²SCAN+rVV10 had errors of −31 to +145% (8 values) in HfO2 and its alloys and −11 to +27% (6 values) in ZrO2 and its alloys."], "members": [{"member": "n = 0 (Zr32O64)", "r²SCAN+rVV10": 48.7, "r²SCAN": 56.8, "PBEsol": 51.5, "LDA": 40.2, "HSE06": 52.3}, {"member": "n = 1 (Zr32O62NF)", "r²SCAN+rVV10": 50.4, "r²SCAN": 60.8, "PBEsol": 54.0, "LDA": 40.5, "HSE06": 56.8}, {"member": "n = 2 (Zr32O60N2F2)", "r²SCAN+rVV10": 54.8, "r²SCAN": 62.7, "PBEsol": 59.9, "LDA": 41.9, "HSE06": 57.7}], "agreement": {"margin": 0.4, "all methods": {"on_each_member's_sign": {"agree": 3, "disagree": 0}, "on_each_pair's_order": {"agree": 2, "disagree": 0, "too_close_to_tell": 1}}, "r²SCAN against r²SCAN+rVV10": {"on_each_member's_sign": {"agree": 3, "disagree": 0}, "on_each_pair's_order": {"agree": 3, "disagree": 0}, "mean_difference": 8.8, "mean_absolute_difference_as_percent_of_the_mean_size": 17.2, "mean_absolute_difference_in_changes_between_members_as_percent_of_their_mean_size": 41.0}, "PBEsol against r²SCAN+rVV10": {"on_each_member's_sign": {"agree": 3, "disagree": 0}, "on_each_pair's_order": {"agree": 3, "disagree": 0}, "mean_difference": 3.83, "mean_absolute_difference_as_percent_of_the_mean_size": 7.5, "mean_absolute_difference_in_changes_between_members_as_percent_of_their_mean_size": 37.7}, "LDA against r²SCAN+rVV10": {"on_each_member's_sign": {"agree": 3, "disagree": 0}, "on_each_pair's_order": {"agree": 2, "disagree": 0, "too_close_to_tell": 1}, "mean_difference": -10.4, "mean_absolute_difference_as_percent_of_the_mean_size": 20.3, "mean_absolute_difference_in_changes_between_members_as_percent_of_their_mean_size": 72.1}, "HSE06 against r²SCAN+rVV10": {"on_each_member's_sign": {"agree": 3, "disagree": 0}, "on_each_pair's_order": {"agree": 3, "disagree": 0}, "mean_difference": 4.3, "mean_absolute_difference_as_percent_of_the_mean_size": 8.4, "mean_absolute_difference_in_changes_between_members_as_percent_of_their_mean_size": 57.4}}}, {"quantity": "the monoclinic phase's mean static permittivity", "methods_and_checks": ["DFT, for one domain at 0 K, from structures that the learned potential PET-MAD proposed. Each functional has its own relaxations. Against measurements, the static permittivity of stress-free cells in r²SCAN+rVV10 had errors of −31 to +145% (8 values) in HfO2 and its alloys and −11 to +27% (6 values) in ZrO2 and its alloys."], "members": [{"member": "n = 0 (Zr32O64)", "r²SCAN+rVV10": 19.8, "r²SCAN": 20.1, "PBEsol": 20.6, "LDA": 19.5, "HSE06": 19.2}, {"member": "n = 1 (Zr32O62NF)", "r²SCAN+rVV10": 19.6, "r²SCAN": 19.9, "PBEsol": 20.4, "LDA": 19.3, "HSE06": 19.1}, {"member": "n = 2 (Zr32O60N2F2)", "r²SCAN+rVV10": 19.5, "r²SCAN": 19.9, "PBEsol": 20.4, "LDA": 19.2, "HSE06": 19.1}], "agreement": {"margin": 0.2, "all methods": {"on_each_member's_sign": {"agree": 3, "disagree": 0}, "on_each_pair's_order": {"agree": 0, "disagree": 0, "too_close_to_tell": 3}}, "r²SCAN against r²SCAN+rVV10": {"on_each_member's_sign": {"agree": 3, "disagree": 0}, "on_each_pair's_order": {"agree": 0, "disagree": 0, "too_close_to_tell": 3}, "mean_difference": 0.333, "mean_absolute_difference_as_percent_of_the_mean_size": 1.7, "mean_absolute_difference_in_changes_between_members_as_percent_of_their_mean_size": 33.3}, "PBEsol against r²SCAN+rVV10": {"on_each_member's_sign": {"agree": 3, "disagree": 0}, "on_each_pair's_order": {"agree": 0, "disagree": 0, "too_close_to_tell": 3}, "mean_difference": 0.833, "mean_absolute_difference_as_percent_of_the_mean_size": 4.2, "mean_absolute_difference_in_changes_between_members_as_percent_of_their_mean_size": 33.3}, "LDA against r²SCAN+rVV10": {"on_each_member's_sign": {"agree": 3, "disagree": 0}, "on_each_pair's_order": {"agree": 1, "disagree": 0, "too_close_to_tell": 2}, "mean_difference": -0.3, "mean_absolute_difference_as_percent_of_the_mean_size": 1.5, "mean_absolute_difference_in_changes_between_members_as_percent_of_their_mean_size": 0.0}, "HSE06 against r²SCAN+rVV10": {"on_each_member's_sign": {"agree": 3, "disagree": 0}, "on_each_pair's_order": {"agree": 0, "disagree": 0, "too_close_to_tell": 3}, "mean_difference": -0.5, "mean_absolute_difference_as_percent_of_the_mean_size": 2.5, "mean_absolute_difference_in_changes_between_members_as_percent_of_their_mean_size": 66.7}}}]}